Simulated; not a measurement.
{"formula": "RbZnPS4", "space_group": "P2_1/m", "property": "relaxed structure and formation energy", "method": {"name": "r²SCAN+rVV10", "program": "dft"}, "notes": ["The hull is built from a list of measured and predicted phases of these elements, in the same method. Most of those were relaxed by a learned potential and then loosely by DFT, which in a few left the potential's cell as it was.", "A label such as S1 counts that element's sites, in the structure's order.", "The formation energy is relative to bcc Rb, hcp Zn, black P (measured enthalpies usually start from red P or else from white P, which lies higher) and orthorhombic S₈.", "Our list of phases has no other structure of this formula, so none was compared.", "The gap in r²SCAN+rVV10 is typically 20 to 30% too narrow, by our tests."], "structure": {"cell": {"a": 5.829, "b": 7.125, "c": 8.843, "beta": 106.74}, "sites": [["Rb", "2e", 0.2213, 0.25, 0.3991], ["Zn", "2e", 0.1848, 0.25, 0.8344], ["P", "2e", 0.667, 0.25, 0.8034], ["S", "2e", 0.8181, 0.25, 0.6194], ["S", "2e", 0.9527, 0.25, 1.0033], ["S", "4f", 0.4476, 0.0217, 0.7882]], "relaxed_in": "r²SCAN+rVV10", "before_relaxation": {"source": "a calculated one from the Alexandria database", "space_group": "P2_1/m", "cell": {"a": 5.956, "b": 7.712, "c": 9.321, "beta": 107.56}, "sites": [["Rb", "2e", 0.2316, 0.25, 0.3847], ["Zn", "2e", 0.1989, 0.25, 0.8063], ["P", "2e", 0.6901, 0.25, 0.79], ["S", "2e", 0.8254, 0.25, 0.6089], ["S", "2e", 0.9836, 0.25, 0.9757], ["S", "4f", 0.4729, 0.0391, 0.7803]]}}, "values": {"formation_energy_eV_per_atom": -0.8, "energy_above_hull_meV_per_atom": 64, "cohesive_energy_eV_per_atom": 3.42, "band_gap_eV": 2.45, "gap_is_direct": false, "least_direct_gap_eV": 2.5, "density_g_per_cm3": 2.93, "volume_Å3_per_atom": 25.12, "magnetic_order": "none", "dimensions_of_bonding": 3, "is_polar": false, "nearest_neighbours_Å": {"P–S": 2.05, "Zn–S": 2.29, "Rb–S": 3.4}, "neighbours": {"Rb": "9 S at 3.40 to 3.69 Å [2 more S at 4.24 Å]", "Zn": "4 S (1 at 2.29, 2 at 2.35 and 1 at 2.42 Å) [ZnS₄, with angles of 88, 110 and 131°]", "P": "4 S (3 at 2.05 and 1 at 2.06 Å)", "S1": "1 P at 2.06 Å, 1 Zn at 2.42 Å (P–S–Zn 82°) and 4 Rb (2 at 3.46 and 2 at 3.57 Å)", "S2": "1 P at 2.05 Å, 1 Zn at 2.29 Å (P–S–Zn 86°) and 1 Rb at 3.40 Å", "S3": "1 P at 2.05 Å, 1 Zn at 2.35 Å (P–S–Zn 82°) and 2 Rb at 3.47 and 3.69 Å"}, "shortest_distances_of_other_pairs_Å": {"Rb–P": 3.77, "Rb–Zn": 3.92}, "lowest_mixture_of_other_formulas": [{"formula": "Rb2P2S6", "space_group": "Immm", "share_of_atoms": 0.714, "formation_energy_eV_per_atom": -0.821, "structure_is_from": "the Materials Project"}, {"formula": "ZnS", "space_group": "F-43m", "share_of_atoms": 0.286, "formation_energy_eV_per_atom": -0.973, "structure_is_from": "the Materials Project"}], "energy_above_that_mixture_meV_per_atom": 64}, "notes_on_the_results": {"notes": ["DFT reaches this structure both by itself and after a learned potential has taken the relaxation's first steps. No distortion of lower symmetry was looked for, except any that an order of spins or orbitals brings, so the crystal may be unstable against one.", "Through its 4 S, Zn shares edges with 2 P. Through its 4 S, P shares edges with 2 Zn. That count leaves out Rb.", "No moments survive from a start with parallel spins.", "The band gap is indirect, from the zone-boundary point k = (0, 0, 0.5) to the zone-boundary point k = (0.5, 0, 0). The least direct gap lies at the zone-boundary point k = (0, 0, 0.5). Here k is in the reciprocal axes of the conventional cell."], "on_the_method": {"known_error": "On compounds with a large volume per atom in our tests, it missed measured formation enthalpies by 0.06 eV per atom and volumes by 1.7% on average. Its competing phases and elements may have used any of our builds. Put on one zero, their energies agreed within 0.13 meV per atom in nine of ten, but about one magnetic run in fifty ended in another state."}}, "run_times": {"relaxation_and_ground_state": ["The learned potential PET-MAD, first guess at the structure, which DFT may not use (14 atoms): 15 s on 4 vCPUs (Intel Xeon).", "r²SCAN+rVV10 single point, 2 runs (14 atoms, 24 k-points, spin-polarised): 22 to 24 s each on 4 vCPUs (Intel Xeon).", "r²SCAN+rVV10 single point (14 atoms, 120 k-points): 9 s on 16 vCPUs (Intel Xeon).", "r²SCAN+rVV10 relaxation, 3 runs (14 atoms): from 6 s (24 k-points, 2 steps) to 14 s (20 k-points, 7 steps) on 16 vCPUs (Intel Xeon), summing to 29 s.", "r²SCAN+rVV10 single point with band energies (14 atoms, 30 k-points, bands at 75 k-points): 11 s on 16 vCPUs (Intel Xeon).", "r²SCAN+rVV10 single point with band energies (14 atoms, 30 k-points, bands at 10 k-points): 16 s on 4 vCPUs (Intel Xeon).", "Together these used 18 vCPU-minutes."]}}